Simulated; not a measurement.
{"material": "Pm-3m LaMg(100) on Fm-3m TaC(100)", "family": "joints between two conductors", "design": {"substrate": "TaC", "film": "LaMg", "fit": 1}, "method": "One abrupt interface between two stoichiometric slabs in vacuum, at 0 K, with the film strained to the substrate. Indices are on the axes of each space group's standard setting. Each crystal was relaxed beforehand in r²SCAN+rVV10 in VASP. The learned potential PET-MAD ranked its faces and endings, and with D3 chose the arrangement, and but for magnetic metals and some other magnets set the film's thinning and inner displacements and each slab's far face, which DFT holds as they are. r²SCAN+rVV10 in our DFT code (PAW, 480 eV, dipole correction) relaxed up to 6 Å on each side of the interface, and the same atoms of each slab alone, for up to three pairs of endings. The values are those of the pair with the highest work of separation less the cost of its two cuts, which is the potential's less what the bare slabs gain in DFT.", "check_against_measurements": {"summary": "The works were compared with published values for 30 pairs. The 6 pairs of solid elements, whose values rest on estimated surface energies, were 0.27 J/m² off (root mean square), but the 24 of a metal on a carbide, nitride or boride, mostly measured as liquid drops and then raised by 28% (the median by which the solid metals' calculated surface energies exceed their liquids' measured surface tensions), were 1.3 J/m² too high on average, and their differences hardly beat predicting none (1.15 against 1.26 J/m²). The work functions of 41 faces, nearly all of elements, were 0.31 eV off, and 0.11 eV too low on average. Works between other compounds, and the distance, are unchecked. About a fifth of the library was added after this comparison: most of its magnets, ordered alloys and semimetals, every crystal of over 24 atoms, and those with Pr, Nd or a noble gas.", "properties": {"work of separation": {"bar": "missed, with an error in a change of 1.18 J/m², against a bar of 0.45 and 1.44 for predicting no change", "least_change_taken_as_resolved": "1.45 J/m²"}, "contact potential": {"bar": "missed, with an error in a change of 0.41 eV, against a bar of 0.30 and 0.82 for predicting no change", "least_change_taken_as_resolved": "0.45 eV"}}}, "warnings": ["Nothing tests how far the two crystals would react in time, or whether this interface could be grown. Other faces, endings or oxygen contents can give very different values."], "substrate": {"formula": "TaC", "space_group": "Fm-3m", "lattice_lengths_A": [4.455, 4.455, 4.455], "face": "(100)", "cells_in_the_ending": 1, "outer_planes_before_relaxing": "TaC, TaC at 2.2 Å", "on_the_relaxed_bare_face": "each element's outermost atom lies at a depth of 0.0 Å for C and 0.2 Å for Ta", "bare_work_function_eV": 3.59}, "film": {"formula": "LaMg", "space_group": "Pm-3m", "lattice_lengths_A": [3.963, 3.963, 3.963], "face": "(100)", "cells_in_the_ending": 1, "outer_planes_before_relaxing": "La, Mg at 2.0 Å", "on_the_relaxed_bare_face": "each element's outermost atom lies at a depth of 0.0 Å for La and 1.8 Å for Mg", "note": "The lattice lengths are the unstrained crystal's, and the bare levels the strained film's.", "bare_work_function_eV": 2.52}, "fit": "5 cells of LaMg(100) on 8 of TaC(100), with [02-1] along [001], in 79.4 Å² and 126 atoms; the film is strained by +0.5% and +0.5% in the plane and −0.9% along its normal", "values": {"work_of_separation_J_per_m2": 1.94, "shortest_distance_across_A": 2.6, "contact_potential_eV": -1.07}, "standard_errors": {}, "definitions": {"work_of_separation_J_per_m2": "The energy to part the interface into two relaxed slabs, with the film still strained.", "shortest_distance_across_A": "The shortest distance between an atom of the substrate and one of the film.", "contact_potential_eV": "The film's work function less the substrate's, on the bare faces that join."}, "search": ["the learned potential PET-MAD, with D3's dispersion, relaxed 32 placings of 2 pairs of endings, and has a work of separation of 1.95 J/m² for this one", "TaC ends, before relaxing and in one cell of its face, in TaC, TaC at 2.2 Å", "LaMg ends, before relaxing and in one cell of its face, in La, Mg at 2.0 Å"], "other_endings": ["in the same DFT with LaMg ending in Mg, La at 2.0 Å, which ranks 0.10 J/m² behind: contact potential −0.06 eV and work of separation 1.83 J/m², with a bare work function of 3.53 eV for LaMg and Mg–C nearest across (its joined cell's furthest atom, of Mg, moved 2.24 Å; less sure, for a rearranged joined cell and a slab that may have changed form)"], "bonding": "shortest distance across 2.60 Å (La–C, the film's atom first); contacts within 1.17 times their covalent radii and 0.7 Å of both atoms' shortest: La–C 11.3 per nm² at 2.60–3.31 Å, La–Ta 5.0 per nm² at 3.11 Å", "structure": {"cell_A": [[6.301, 6.301, 0.0], [-6.301, 6.301, 0.0], [0.0, 0.0, 38.4]], "symbols": "Ta C Ta C Ta C Ta C Ta C Ta C Ta C Ta C Ta C Ta C Ta C Ta C Ta C Ta C Ta C Ta C Ta C Ta C Ta C Ta C Ta C Ta C Ta C Ta C Ta C Ta C Ta C Ta C Ta C Ta C Ta C Ta C Ta C Ta C Ta C Ta C Ta C Ta C Ta C Ta C Ta C Ta C Ta C Ta C Ta C Ta C Ta C Ta C Mg La Mg La Mg La Mg La Mg La Mg La Mg La Mg La Mg La Mg La Mg La Mg La Mg La Mg La Mg La", "substrate_atoms": 96, "positions_from_the_learned_potential_A": [[-1.57, 4.73, 7.61], [-3.15, 6.3, 7.39], [-3.15, 3.15, 9.75], [-1.57, 4.73, 9.67], [-1.58, 4.73, 11.92], [-0.0, 3.15, 11.92], [3.15, 9.45, 14.13], [-1.58, 4.73, 14.14], [-1.63, 4.75, 16.36], [3.13, 9.42, 16.33], [3.13, 9.38, 18.38], [-1.64, 4.7, 18.66], [-1.57, 7.88, 7.61], [-3.15, 9.45, 7.39], [-3.15, 6.3, 9.75], [-1.57, 7.88, 9.67], [-1.58, 7.88, 11.92], [-0.0, 6.3, 11.92], [-3.15, 6.31, 14.14], [-1.57, 7.88, 14.15], [-1.57, 7.87, 16.41], [-3.17, 6.32, 16.39], [-3.21, 6.33, 18.5], [-1.57, 7.87, 18.68], [-4.72, 7.88, 7.61], [0.0, 3.15, 7.39], [-6.3, 6.3, 9.75], [-4.72, 7.88, 9.67], [1.58, 1.58, 11.92], [-3.15, 6.3, 11.92], [0.0, 12.6, 14.13], [1.58, 1.58, 14.14], [1.61, 1.63, 16.36], [-6.28, 6.33, 16.33], [0.03, 0.07, 18.39], [1.55, 1.64, 18.66], [1.58, 4.73, 7.61], [0.0, 6.3, 7.39], [0.0, 3.15, 9.75], [1.58, 4.73, 9.67], [1.58, 4.73, 11.92], [3.15, 3.15, 11.92], [0.01, 3.16, 14.13], [1.58, 4.73, 14.15], [1.58, 4.72, 16.36], [-0.02, 3.17, 16.33], [-0.07, 3.17, 18.38], [1.58, 4.72, 18.86], [1.58, 7.88, 7.61], [0.0, 9.45, 7.39], [0.0, 6.3, 9.75], [1.58, 7.88, 9.67], [1.58, 7.88, 11.92], [3.15, 6.3, 11.92], [-0.0, 6.3, 14.14], [1.57, 7.87, 14.14], [1.55, 7.82, 16.37], [-0.02, 6.27, 16.4], [-0.04, 6.23, 18.5], [1.6, 7.81, 18.66], [-4.72, 4.73, 7.61], [-6.3, 6.3, 7.39], [0.0, 9.45, 9.75], [-4.72, 4.73, 9.67], [1.58, 11.03, 11.92], [3.15, 9.45, 11.92], [-0.0, 9.45, 14.14], [-4.72, 4.72, 14.14], [1.58, 11.02, 16.35], [0.03, 9.42, 16.39], [0.07, 9.41, 18.5], [-4.72, 4.72, 18.86], [-1.57, 11.03, 7.61], [3.15, 6.3, 7.39], [-3.15, 9.45, 9.75], [-1.57, 11.03, 9.67], [4.73, 4.73, 11.92], [-0.0, 9.45, 11.92], [-3.15, 9.45, 14.13], [-1.57, 11.02, 14.14], [-1.52, 11.0, 16.37], [-3.12, 9.48, 16.39], [3.19, 3.21, 18.5], [-1.51, 11.05, 18.66], [-1.57, 1.58, 7.61], [-3.15, 3.15, 7.39], [3.15, 6.3, 9.75], [-1.57, 1.58, 9.67], [4.73, 7.88, 11.92], [6.3, 6.3, 11.92], [3.15, 6.3, 14.13], [-1.57, 1.57, 14.1], [4.73, 7.87, 16.25], [3.18, 6.27, 16.34], [3.22, 6.28, 18.39], [4.73, 7.87, 18.66], [-4.09, 6.61, 31.01], [0.95, 2.84, 29.06], [-4.09, 6.62, 27.09], [0.95, 2.79, 25.18], [-4.17, 6.49, 23.24], [1.19, 2.65, 21.14], [-0.31, 5.35, 31.01], [-1.57, 7.88, 29.06], [-0.31, 5.36, 27.09], [-1.57, 7.88, 25.13], [-0.19, 5.27, 23.24], [-1.57, 7.88, 21.27], [0.95, 9.13, 31.01], [-0.31, 11.66, 29.06], [0.95, 9.14, 27.09], [-0.36, 11.66, 25.18], [1.04, 9.25, 23.25], [-0.51, 11.4, 21.14], [4.73, 7.87, 31.01], [-2.83, 4.1, 29.06], [-1.57, 1.58, 27.09], [-2.79, 4.1, 25.18], [4.72, 7.87, 23.16], [-2.64, 4.34, 21.13], [3.47, 4.09, 31.01], [2.21, 6.62, 29.06], [3.47, 4.1, 27.09], [2.2, 6.66, 25.18], [3.35, 4.18, 23.24], [1.95, 6.81, 21.14]], "relaxed_positions_A": [[-1.57, 4.73, 7.61], [-3.15, 6.3, 7.39], [-3.15, 3.15, 9.75], [-1.57, 4.73, 9.67], [-1.58, 4.73, 11.92], [0.0, 3.15, 11.92], [3.12, 9.48, 14.17], [-1.58, 4.73, 14.12], [-1.61, 4.76, 16.35], [3.14, 9.43, 16.36], [3.14, 9.38, 18.43], [-1.63, 4.72, 18.68], [-1.57, 7.88, 7.61], [-3.15, 9.45, 7.39], [-3.15, 6.3, 9.75], [-1.57, 7.88, 9.67], [-1.58, 7.88, 11.92], [0.0, 6.3, 11.92], [-3.19, 6.26, 14.19], [-1.58, 7.88, 14.13], [-1.58, 7.88, 16.38], [-3.16, 6.32, 16.4], [-3.23, 6.32, 18.52], [-1.58, 7.88, 18.69], [-4.72, 7.88, 7.61], [0.0, 3.15, 7.39], [-6.3, 6.3, 9.75], [-4.72, 7.88, 9.67], [1.58, 1.58, 11.92], [-3.15, 6.3, 11.92], [0.03, 12.57, 14.17], [1.58, 1.58, 14.12], [1.61, 1.61, 16.35], [-6.29, 6.32, 16.35], [0.01, 0.07, 18.43], [1.56, 1.63, 18.68], [1.58, 4.73, 7.61], [0.0, 6.3, 7.39], [0.0, 3.15, 9.75], [1.58, 4.73, 9.67], [1.58, 4.73, 11.92], [3.15, 3.15, 11.92], [0.03, 3.18, 14.17], [1.58, 4.72, 14.12], [1.57, 4.73, 16.34], [-0.02, 3.16, 16.36], [-0.07, 3.16, 18.43], [1.58, 4.73, 18.78], [1.58, 7.88, 7.61], [0.0, 9.45, 7.39], [0.0, 6.3, 9.75], [1.58, 7.88, 9.67], [1.58, 7.88, 11.92], [3.15, 6.3, 11.92], [0.04, 6.26, 14.19], [1.57, 7.87, 14.12], [1.54, 7.84, 16.35], [-0.02, 6.29, 16.4], [-0.02, 6.23, 18.52], [1.59, 7.82, 18.68], [-4.72, 4.73, 7.61], [-6.3, 6.3, 7.39], [0.0, 9.45, 9.75], [-4.72, 4.73, 9.67], [1.58, 11.03, 11.92], [3.15, 9.45, 11.92], [0.04, 9.49, 14.19], [-4.73, 4.73, 14.12], [1.58, 11.03, 16.34], [0.01, 9.43, 16.4], [0.08, 9.43, 18.52], [-4.73, 4.73, 18.78], [-1.57, 11.03, 7.61], [3.15, 6.3, 7.39], [-3.15, 9.45, 9.75], [-1.57, 11.03, 9.67], [4.73, 4.73, 11.92], [0.0, 9.45, 11.92], [-3.19, 9.5, 14.19], [-1.57, 11.02, 14.12], [-1.54, 10.99, 16.35], [-3.13, 9.46, 16.4], [3.17, 3.23, 18.52], [-1.52, 11.04, 18.68], [-1.57, 1.58, 7.61], [-3.15, 3.15, 7.39], [3.15, 6.3, 9.75], [-1.57, 1.58, 9.67], [4.73, 7.88, 11.92], [6.3, 6.3, 11.92], [3.12, 6.27, 14.17], [-1.58, 1.57, 14.11], [4.73, 7.88, 16.28], [3.17, 6.29, 16.36], [3.22, 6.29, 18.43], [4.73, 7.88, 18.75], [-4.09, 6.61, 31.07], [0.95, 2.83, 29.11], [-4.09, 6.62, 27.15], [0.93, 2.77, 25.22], [-4.18, 6.45, 23.35], [1.21, 2.48, 21.18], [-0.31, 5.35, 31.07], [-1.57, 7.87, 29.11], [-0.31, 5.36, 27.15], [-1.57, 7.88, 25.15], [-0.15, 5.27, 23.35], [-1.57, 7.88, 21.29], [0.95, 9.13, 31.07], [-0.31, 11.66, 29.11], [0.95, 9.14, 27.15], [-0.38, 11.68, 25.23], [1.04, 9.3, 23.35], [-0.67, 11.39, 21.18], [4.73, 7.87, 31.07], [-2.83, 4.09, 29.11], [-1.57, 1.58, 27.15], [-2.77, 4.08, 25.22], [4.73, 7.88, 23.26], [-2.47, 4.36, 21.18], [3.47, 4.09, 31.07], [2.21, 6.61, 29.11], [3.47, 4.1, 27.15], [2.23, 6.68, 25.23], [3.3, 4.19, 23.35], [1.94, 6.98, 21.18]], "largest_force_eV_per_A": 0.066}, "run_times": ["structure search with the learned potential PET-MAD and D3 (126 atoms): 108 s on 16 vCPUs (Intel Xeon).", "r²SCAN+rVV10 relaxation of a slab in our DFT code, 3 runs (30 to 126 atoms): 56 to 1,477 s each on 16 vCPUs (AMD EPYC).", "r²SCAN+rVV10 single point of a slab in our DFT code, 3 runs (30 to 126 atoms): 45 to 974 s each on 16 vCPUs (AMD EPYC, Intel Xeon).", "r²SCAN+rVV10 relaxation of a slab in our DFT code, 2 runs (96 to 126 atoms): 47 to 430 s each on 16 vCPUs (AMD EPYC).", "r²SCAN+rVV10 single point of a slab in our DFT code, 2 runs (96 to 126 atoms): 28 to 231 s each on 16 vCPUs (AMD EPYC)."]}